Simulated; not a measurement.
{"formula": "InP", "space_group": "F-43m", "property": "a dopant's or impurity's charge states, levels and formation energy", "of": {"defect": "Ti on In's site"}, "series": ["Guests on In's site in InP (F-43m)", "Ti on In's site in different crystals"], "results": {"r²SCAN+rVV10": {"method": {"name": "r²SCAN+rVV10 supercell at one k-point, searched from several starting structures in PBEsol, corrected for its size, and set against HSE06's band edges, with the energies of the states that are stable or nearly so from a larger supercell of 128 atoms at four k-points", "program": "VASP 6.6.1 for the supercells and the alignment of the band edges, and our DFT code for the host's permittivities, gap in HSE06 and competing phases, with our own scripts for the search, the relaxations and the size correction", "known_error": "As it's run here, against 45 measured levels of 3d metals on a site (19 in Si or Ge), this method was 0.21 eV off on average, or 17% of the gap (101% at worst), and mostly too high, where guessing mid-gap is 24% off. Any that it didn't find in the gap (8) count as at its edge. That missed our pass mark, since it often mistook the change from one guest to another. As it's run here, 30 levels of 3d metals were 0.19 eV from measured ones on average, or 22% of their mean depth, and mostly too high. Any that it didn't find in the gap (1) count as at its edge. The tests of the method as it's run here weren't blind: the calculation, and our rules for which values count, were refined after results on those cases had been seen, though nothing was fitted to them. With earlier builds and no larger supercell, a blind test passed our mark on 28 levels of Ti to Cu, nearly all in tetrahedral semiconductors, whose depths were 0.18 eV from measured ones on average (21% of the mean depth), though both in gaps of over 3.5 eV were 0.8 eV too high. Formation energies were checked only for 8 interstitial 3d metals in Si, and were 0.43 eV (16%) from measured ones on average, and mostly too low.", "formation_energies": "They are VASP's, all lowered by 0.03 eV, which is our DFT code's difference from it on single points at a charge of +1, each with its own elements. That is because VASP's PAW files here are lighter."}, "values": {"host_band_gap_in_HSE06_eV": 1.42, "stable_charges": [1, 0], "transition_levels": [{"charges": "+1/0", "above_valence_band_eV": 0.88, "below_conduction_band_eV": 0.54}], "formation_energy_with_fermi_level_at_valence_band_top_eV": {"+1": 1.0, "0": 1.88, "-1": 3.38}, "formation_energy_with_fermi_level_in_mid_gap_eV": 1.71, "growth_for_these_energies": {"favours_the_defect": "most", "chemical_potentials_from_elements_at_0_K_eV": {"Ti": -2.6, "In": -0.62}, "in_equilibrium_with": ["solid TiP from the Materials Project"]}, "unpaired_electrons": {"+1": 0, "0": 1}}, "bader_charges": {"method": "Bader's partition of r²SCAN+rVV10's density in our DFT code, on VASP's structures and spins, in units of e. They are usually much smaller than formal charges.", "by_the_cell's_charge": {"+1": {"guest": 1.65, "atom_that_it_replaces": 0.97, "nearest_neighbours": [{"element": "P", "count": 4, "mean_charge": -1.09, "in_the_perfect_crystal": -0.97}]}, "0": {"guest": 1.54, "atom_that_it_replaces": 0.97, "nearest_neighbours": [{"element": "P", "count": 4, "mean_charge": -1.11, "in_the_perfect_crystal": -0.97}]}}}, "second_code": {"method": "Our DFT code repeated the stable states in r²SCAN+rVV10 as single points on VASP's structures and spins, with its own PAW files and its own energies of the elements. It then searched each for a lower electronic state, with the spin free and the atoms held. The structures, the band edges, any change in a larger supercell and any hydrogen-like estimate are taken from the first calculation, so those aren't checked.", "levels_above_valence_band": {"(+1/0)": {"VASP_eV": 0.88, "dft_eV": 0.86, "difference_as_percent_of_the_gap": -1.6}}, "formation_energy_from_the_elements_in_mid_gap": {"VASP_eV": -0.24, "dft_eV": -0.27, "difference_as_percent": -11.3}, "search_by_charge": {"+1": "It found no state more than 0.05 eV lower.", "0": "It found no state more than 0.05 eV lower."}}, "g0w0": {"method": "Our DFT code ran G₀W₀ from r²SCAN, without spin–orbit coupling, on the host's own cell, with a k-mesh of 4×4×4, and on the defect's closed shells, with the supercell's 54 sites and one k-point. A closed shell's quasiparticle gives the level with the atoms held, and our own code corrects that for the cell's size, taking its charge as a point. VASP's energy of the relaxation that follows is added where an electron leaves, and subtracted where one arrives. A level that takes several electrons at once is the mean of its steps. These levels weren't converged in the cell's size or checked against measurements, and a d or f level can depend strongly on the functional from which G₀W₀ starts.", "host's_gap_eV": 1.41, "levels": {"(+1/0)": {"r²SCAN+rVV10's_level_as_percent_of_HSE06's_gap": 62, "G₀W₀'s_level_above_its_valence_band_eV": 1.05, "as_percent_of_its_gap": 75, "steps": [{"from_charge": 1, "to_charge": 0, "G₀W₀'s_level_with_the_atoms_held_eV": 1.19, "r²SCAN+rVV10's_relaxation_energy_eV": 0.16, "change_in_a_larger_supercell_eV": 0.02}]}}}}, "HSE06": {"method": {"name": "HSE06 supercell at one k-point, with the atoms relaxed from where r²SCAN+rVV10 left them after a search in PBEsol, and corrected for its size, with r²SCAN+rVV10's changes of energy in a larger supercell of 128 atoms at four k-points", "program": "Our DFT code, after the semilocal runs in VASP 6.6.1, with our own scripts for the search, the relaxations and the size correction", "known_error": "As it's run here, against 45 measured levels of 3d metals on a site (19 in Si or Ge), this method was 0.18 eV off on average, or 16% of the gap (101% at worst), where guessing mid-gap is 24% off. Any that it didn't find in the gap (7) count as at its edge. That missed our pass mark, since it often mistook the change from one guest to another. As it's run here, 30 levels of 3d metals were 0.18 eV from measured ones on average, or 21% of their mean depth. Any that it didn't find in the gap (5) count as at its edge. The tests of the method as it's run here weren't blind: the calculation, and our rules for which values count, were refined after results on those cases had been seen, though nothing was fitted to them."}, "values": {"host_band_gap_eV": 1.42, "stable_charges": [1, 0], "transition_levels": [{"charges": "+1/0", "above_valence_band_eV": 0.57, "below_conduction_band_eV": 0.85}], "capture_of_a_carrier": {"check_of_the_relaxation_energy": {"method": "r²SCAN+rVV10 in VASP, on its own structures, corrected for each cell's size", "in_the_first_supercell_at_one_k_point_eV": 0.16, "in_128_atoms_with_four_k_points_eV": 0.18}, "charge_before": 1, "captures": "electron", "zero_phonon_line_eV": 0.85, "relaxation_energy_eV": 0.19, "mean_phonon_energy_meV": 35, "huang_rhys_factor": 5.4, "classical_barrier_to_nonradiative_capture_eV": 0.58, "emission_peak_if_radiative_eV": 0.66, "emission_width_at_300_K_eV": 0.25}}}, "DD-RSH-CAM": {"method": {"name": "DD-RSH-CAM supercell at one k-point, with the atoms relaxed from where r²SCAN+rVV10 left them after a search in PBEsol, and corrected for its size, with r²SCAN+rVV10's changes of energy in a larger supercell of 128 atoms at four k-points", "program": "Our DFT code, after the semilocal runs in VASP 6.6.1, with our own scripts for the search, the relaxations and the size correction", "known_error": "As it's run here, against 42 measured levels of 3d metals on a site (19 in Si or Ge), this method was 0.23 eV off on average, or 19% of the gap (89% at worst), where guessing mid-gap is 24% off. Any that it didn't find in the gap (7) count as at its edge. That missed our pass mark, since it often mistook the change from one guest to another. It gave no value for 3 more. As it's run here, 27 levels of 3d metals were 0.44 eV from measured ones on average, or 51% of their mean depth. We count that as a miss. Any that it didn't find in the gap (7) count as at its edge. It gave no value for 3 more, which may be the harder ones. The tests of the method as it's run here weren't blind: the calculation, and our rules for which values count, were refined after results on those cases had been seen, though nothing was fitted to them."}, "values": {"host_band_gap_eV": 1.45, "stable_charges": [1, 0], "transition_levels": [{"charges": "+1/0", "above_valence_band_eV": 0.44, "below_conduction_band_eV": 1.01}], "capture_of_a_carrier": {"check_of_the_relaxation_energy": {"method": "r²SCAN+rVV10 in VASP, on its own structures, corrected for each cell's size", "in_the_first_supercell_at_one_k_point_eV": 0.16, "in_128_atoms_with_four_k_points_eV": 0.18}, "charge_before": 1, "captures": "electron", "zero_phonon_line_eV": 1.01, "relaxation_energy_eV": 0.22, "mean_phonon_energy_meV": 39, "huang_rhys_factor": 5.7, "classical_barrier_to_nonradiative_capture_eV": 0.69, "emission_peak_if_radiative_eV": 0.79, "emission_width_at_300_K_eV": 0.27}}}}, "formation_energy_from_the_elements_in_mid_gap": {"about": "The guest comes from its element at 0 K, and any atom that it replaces returns to its own, so no compound limits their chemical potentials. The Fermi level is in the middle of HSE06's gap, and each method has its own lowest charge there. The elements have r²SCAN's structures and magnetic orders in each method, but for weak moments and moves worth under 0.05 eV, and any change that r²SCAN found in a larger supercell is added in each. Unless it's noted otherwise, the r²SCAN and rev-vdW-DF2 values are VASP's, shifted by our DFT code's difference from it on single points in r²SCAN. The HSE06 value comes from the same code and supercells as its levels, with no dispersion forces. The rev-vdW-DF2 value comes from single points in VASP on r²SCAN's structures and spins, at each charge within 0.5 eV of the lowest in r²SCAN. HSE06's and rev-vdW-DF2's formation energies haven't been checked against measurements. The charge in mid-gap is +1 in r²SCAN+rVV10, 0 in HSE06, +1 in rev-vdW-DF2. HSE06's value rests on elemental Ti, and a hybrid is poorly suited to a metal with partly filled d bands.", "r²SCAN+rVV10": {"program": "VASP, shifted towards our DFT code", "charge": 1, "energy_eV": -0.27}, "HSE06": {"program": "our DFT code", "charge": 0, "energy_eV": -0.39, "by_charge_with_fermi_level_at_valence_band_top_eV": {"+1": -0.96, "0": -0.39}}, "rev-vdW-DF2": {"program": "VASP, shifted towards our DFT code", "charge": 1, "energy_eV": -0.36}, "agreement": {"on_the_sign": "they agree", "spread_eV": 0.12, "spread_as_percent_of_the_mean_size": 35}}, "explaining_quantities": {"about": "These are for the first supercell, and the charges that came out stable, except those whose energy is only an estimate. Each functional relaxes from the last one's structure, and stops once it's predicted to gain under 8 meV more (16 in r²SCAN, after its first step), so distances may be a few hundredths of an Å off its own minimum, or still the last one's. One k-point can split bonds that should be equal, by as much as 6% for a soft centre in a narrow gap, and so a splitting of that size doesn't show a real distortion. A guest's move off its site may be false too. Orbitals are Kohn–Sham ones at the supercell's one k-point, which misses the band edges, and count from that functional's own valence-band top with no correction for the cell's charge, so they aren't transition levels. The nearest atoms needn't all be bonded.", "host_band_edges_on_r²SCAN+rVV10's_structure_with_the_mean_potentials_aligned": {"r²SCAN+rVV10": {"valence_band_top_eV": 0.0, "conduction_band_bottom_eV": 1.06}, "HSE06": {"valence_band_top_eV": -0.24, "conduction_band_bottom_eV": 1.18}}, "host_static_permittivity_in_r²SCAN_principal_values": [12.5, 12.5, 12.5], "r²SCAN+rVV10": {"moments_and_shares": "within VASP's atomic spheres", "nearest_atoms_of_the_replaced_atom_Å": {"P": [2.54, 2.55, 2.55, 2.55]}, "by_charge": {"+1": {"nearest_atoms_Å": {"P": [2.42, 2.42, 2.43, 2.43]}, "guest_off_its_site_Å": 0.06, "largest_move_of_a_host_atom_Å": 0.17, "the_cell's_moment_μB": 0, "highest_filled_orbital": {"eV": -0.21, "percent_on_the_guest": 4}, "lowest_empty_orbital": {"eV": 0.93, "percent_on_the_guest": 81}}, "0": {"nearest_atoms_Å": {"P": [2.45, 2.45, 2.46, 2.46]}, "guest_off_its_site_Å": 0.06, "largest_move_of_a_host_atom_Å": 0.13, "the_cell's_moment_μB": 1, "moment_on_the_guest_μB": 0.82, "highest_filled_orbital": {"eV": 0.69, "percent_on_the_guest": 82}, "lowest_empty_orbital": {"eV": 1.18, "percent_on_the_guest": 81}}}}, "HSE06": {"moments_and_shares": "Hirshfeld's and Voronoi's, in our DFT code", "nearest_atoms_of_the_replaced_atom_Å": {"P": [2.54, 2.55, 2.55, 2.55]}, "by_charge": {"+1": {"no_atom_moved_in_this_functional": true, "nearest_atoms_Å": {"P": [2.42, 2.42, 2.43, 2.43]}, "guest_off_its_site_Å": 0.06, "largest_move_of_a_host_atom_Å": 0.17, "the_cell's_moment_μB": 0, "highest_filled_orbital": {"eV": -0.26, "percent_on_the_guest": 2}, "lowest_empty_orbital": {"eV": 1.52, "percent_on_the_guest": 61}}, "0": {"nearest_atoms_Å": {"P": [2.47, 2.47, 2.48, 2.48]}, "guest_off_its_site_Å": 0.07, "largest_move_of_a_host_atom_Å": 0.11, "the_cell's_moment_μB": 1, "moment_on_the_guest_μB": 0.9, "highest_filled_orbital": {"eV": -0.08, "percent_on_the_guest": 55}, "lowest_empty_orbital": {"eV": 1.93, "percent_on_the_guest": 60}}}}, "DD-RSH-CAM": {"moments_and_shares": "Hirshfeld's and Voronoi's, in our DFT code", "nearest_atoms_of_the_replaced_atom_Å": {"P": [2.54, 2.55, 2.55, 2.55]}, "by_charge": {"+1": {"nearest_atoms_Å": {"P": [2.4, 2.4, 2.41, 2.41]}, "guest_off_its_site_Å": 0.06, "largest_move_of_a_host_atom_Å": 0.19, "the_cell's_moment_μB": 0, "highest_filled_orbital": {"eV": -0.25, "percent_on_the_guest": 2}, "lowest_empty_orbital": {"eV": 1.77, "percent_on_the_guest": 55}}, "0": {"nearest_atoms_Å": {"P": [2.47, 2.47, 2.48, 2.48]}, "guest_off_its_site_Å": 0.07, "largest_move_of_a_host_atom_Å": 0.12, "the_cell's_moment_μB": 1, "moment_on_the_guest_μB": 0.94, "highest_filled_orbital": {"eV": -0.2, "percent_on_the_guest": 2}, "lowest_empty_orbital": {"eV": 2.18, "percent_on_the_guest": 53}}}}}, "structure": {"host": {"relaxed_in": "r²SCAN+rVV10", "relaxed_by": "our DFT code", "cell": {"a": 5.886}, "sites": [["In", "4a", 0, 0, 0], ["P", "4c", 0.25, 0.25, 0.25]], "starting_structure": "a measured one from the Crystallography Open Database"}, "defect_in_r²SCAN+rVV10": {"supercell_vectors_Å": [[-8.829, 0.0, 8.829], [0.0, 8.829, 8.829], [-8.829, 8.829, 0.0]], "the_16_nearest_atoms_from_the_guest_by_charge_Å": {"+1": [["P", -1.37, 1.44, -1.37], ["P", 1.37, 1.46, 1.36], ["P", 1.42, -1.35, -1.43], ["P", -1.44, -1.36, 1.41], ["In", 2.95, -2.89, 0.01], ["In", 0.01, -2.89, 2.95], ["In", -0.03, -2.88, -2.96], ["In", -2.96, -2.88, -0.03], ["In", 2.93, 0.06, 2.93], ["In", -2.95, 0.06, -2.94], ["In", -2.96, 0.09, 2.94], ["In", 2.94, 0.09, -2.96], ["In", -0.04, 3.01, 2.93], ["In", 2.93, 3.01, -0.04], ["In", 0.01, 3.0, -2.94], ["In", -2.95, 3.0, 0.02]], "0": [["P", 1.44, -1.37, -1.43], ["P", -1.47, -1.37, 1.41], ["P", 1.4, 1.46, 1.39], ["P", -1.41, 1.45, -1.4], ["In", -0.02, -2.87, 2.93], ["In", -0.01, -2.87, -2.94], ["In", 2.94, -2.89, -0.01], ["In", -2.96, -2.88, -0.01], ["In", 2.93, 0.07, 2.93], ["In", 2.93, 0.07, -2.95], ["In", -2.95, 0.07, 2.93], ["In", -2.94, 0.07, -2.94], ["In", 2.91, 2.99, -0.01], ["In", -0.02, 2.99, 2.92], ["In", -2.93, 2.99, -0.01], ["In", -0.01, 2.99, -2.93]]}}}, "notes": {"on all the methods": ["Charges from +1 to −3 were calculated, in a supercell of 54 atoms whose images lie 12.5 Å apart. There, at one mean-value k-point, away from Γ, VASP relaxed 33 defect structures with PBEsol, and then, with r²SCAN+rVV10, the best at each charge that the defect held. A relaxation stops, often at its first step in the second functional, once it is predicted to gain under 4 meV more in the first or 8 meV in the second (16 after its first step), and that gain is counted. One that runs out of steps may have up to 50 meV left. The size correction (after Kumagai and Oba) uses a static permittivity of 12.5. Of the structures in PBEsol, 12 began from random distortions, at charges of +1, 0 and −1. Where PBEsol left other forms near the best there, the lowest few were relaxed in r²SCAN+rVV10 too. That stage found no clearly lower state that is counted.", "Only the nearest neighbours are listed, so longer bonds may be left out.", "Every value leaves out spin–orbit coupling, which in r²SCAN+rVV10 narrows the host's gap by 0.03 eV (3%).", "The host was relaxed with its symmetry kept. On a coarser k-mesh that both codes took, VASP's gap with the supercell's PAW files differs from our DFT code's in HSE06 by −0.004 eV (−0.2%), and in DD-RSH-CAM by −0.016 eV (−1.1%).", "DD-RSH-CAM's share of exact exchange comes from the electronic permittivity in r²SCAN, and wasn't made self-consistent. Fitted to the screening in the random-phase approximation on r²SCAN's bands, its inverse range is 1.20 Å⁻¹.", "The search can still miss a lower structure. In 91 settled defects of a random sample, twelve further random starting structures at each charge that they held lowered the least energy at some Fermi level by over 0.1 eV in 11, in r²SCAN's first supercell. The median of those falls was 0.4 eV (17% of the gap), and the largest 1.9 eV. Counting unstable charges too, 27 of 424 states fell by over 0.1 eV. This record's values include no such further random structures.", "To scale any error here, 0.1 eV is 7.1% of this crystal's gap in HSE06. The tests and other runs of ours that the methods' notes cite mostly used earlier builds of the programs."], "on r²SCAN+rVV10": ["Aligned by the mean electrostatic potential, HSE06's valence-band top lies 0.24 eV below r²SCAN+rVV10's, and its conduction-band bottom 0.12 eV above r²SCAN+rVV10's, whose gap is 1.06 eV with the supercell's settings. Unless it is said below, a deep level stays put while those edges move, so its depth changes by that edge's shift.", "With r²SCAN+rVV10, VASP also relaxed the states that are stable or nearly so in a larger supercell, of 128 atoms whose images lie 16.6 Å apart, and corrected them likewise. That changed their energies by 0.00 eV at +1, +0.02 eV at 0, +0.04 eV at 0 with the electron trapped and +0.02 eV at −1. In that cell they and the perfect crystal were last relaxed with four k-points in place of one, which by itself changed their energies by up to 0.02 eV, except that a state with a trapped or a widely spread carrier kept one, and takes that change from a state without it. The results include those changes, while the structures and the relaxation that follows a capture are the first cell's. Any other charge takes the change of the nearest one that was repeated without a trapped carrier. Counting from the valence-band top, the first cell alone gave (+1/0) at 0.86 eV.", "No negative state was found to be stable in the gap (though the crossing (0/−1) lies only 0.09 eV inside the conduction band).", "At a charge of +1, it has 4 P at 2.42 Å, where In had 4 P at 2.55 Å. At a charge of 0, with one unpaired electron and 83% of the atoms' spin on one Ti, it has 4 P at 2.46 Å, where In had 4 P at 2.55 Å.", "At a charge of 0 the defect can capture a hole from the valence-band top, which frees 0.88 eV. The atoms then move, by 1.2 amu^½ Å in mass-weighted distance, and give 0.13 eV to phonons, so the emission peaks at 0.75 eV. Of that relaxation, 0.05 eV is the correction for the cell's size, mostly for the ions' polarisation beyond it. The motion and its forces are only those within the cell. By the forces that set off that motion, the phonons' mean energy is 33 meV, and so the Huang–Rhys factor is 4.0. That makes the band 0.16 eV wide at half its height in the cold, and 0.21 eV at 300 K. The two states' parabolas cross 1.0 eV up, which is the classical barrier to capture without light. Any error in HSE06's gap passes into these energies. Stiff modes rule the phonons' mean energy, so the Huang–Rhys factor is a lower bound. This isn't the light of a transition within Ti's own d or f shells, which wasn't calculated. In our tests of an earlier version of this method in GaN, emission peaks were 0.15 to 0.9 eV too low, or 4 to 26% of its gap.", "Where Ti has a partly filled d or f shell, its levels are less sure, since r²SCAN misplaces such a shell.", "With the Fermi level at the valence-band top, the formation energy is 5.99 eV at a charge of −2 and 8.80 eV at −3. By these runs those charges are never stable, and in a larger cell the defect may not keep them.", "The chemical potentials rest on energies at 0 K in r²SCAN+rVV10, by our DFT code, of the elements, the host and any competing phases, each relaxed within its symmetry and searched for lower magnetic states in small cells. Those phases were picked from lists of known and predicted crystals by earlier calculations and learned potentials' estimates, so one may have been missed. Unmeasured cells that seem to be only the host with a little of the guest weren't counted.", "The formation energy depends only on the difference between the two chemical potentials, and other pairs may give the same."], "on HSE06": ["Our DFT code then relaxed the perfect cell and six of the defect's structures in HSE06, on the same lattice but without dispersion forces. The perfect cell's atoms hardly moved. The valence-band top is the perfect cell's highest level, moved by HSE06's step from its k-point to the true top, and the gap of 1.4 eV is HSE06's by our DFT code.", "At each structure's end our DFT code searched for a lower electronic state, with the net spin free. The atoms were held in that search, so it can miss a state that is lower only once they have moved. For the states that count it found none more than 0.03 eV lower.", "With r²SCAN+rVV10, VASP also relaxed the states that are stable or nearly so in a larger supercell, of 128 atoms whose images lie 16.6 Å apart, and corrected them likewise. That changed their energies by 0.00 eV at +1, +0.02 eV at 0 and +0.02 eV at −1. In that cell they and the perfect crystal were last relaxed with four k-points in place of one, which by itself changed their energies by up to 0.02 eV, except that a state with a trapped or a widely spread carrier kept one, and takes that change from a state without it. HSE06 wasn't run in that cell, and its energies at those charges are given the same changes. Any other charge takes the change of the nearest one that was repeated without a trapped carrier. Where its own electron is spread and not trapped, that state takes the change of the one without it.", "As the Fermi level rises through the gap, the defect's charge goes from +1 to 0. (+1/0) lies 0.57 eV above the valence-band top and 0.85 eV below the conduction-band bottom. No negative state was found to be stable in the gap (though the crossing (0/−1) lies only 0.06 eV inside the conduction band).", "Counting from the valence-band top, the study from r²SCAN+rVV10's energies, in the same gap, has (+1/0) at 0.88 eV.", "At a charge of +1, it has 4 P at 2.42 Å, where In had 4 P at 2.55 Å. At a charge of 0, with one unpaired electron and 89% of the atoms' spin on one Ti, it has 4 P at 2.47 Å, where In had 4 P at 2.55 Å.", "The defect's own relaxation in HSE06 gained 0.00 eV at +1, 0.02 eV at 0, 0.02 eV at −1, 0.02 eV at −2 and 0.02 eV at −3.", "At a charge of +1 the defect can capture an electron from the conduction-band bottom, which frees 0.85 eV. The atoms then move, by 1.3 amu^½ Å in mass-weighted distance, and give 0.19 eV to phonons, so the emission peaks at 0.66 eV. Of that relaxation, 0.04 eV is the correction for the cell's size, mostly for the ions' polarisation beyond it. The motion and its forces are only those within the cell. By the forces that set off that motion, the phonons' mean energy is 35 meV, and so the Huang–Rhys factor is 5.4. That makes the band 0.19 eV wide at half its height in the cold, and 0.25 eV at 300 K. The two states' parabolas cross 0.58 eV up, which is the classical barrier to capture without light. Any error in HSE06's gap passes into these energies. Stiff modes rule the phonons' mean energy, so the Huang–Rhys factor is a lower bound. This isn't the light of a transition within Ti's own d or f shells, which wasn't calculated. This hybrid's light, as it's calculated here, wasn't checked against measurement.", "Where Ti has a partly filled d or f shell, its levels are less sure, since its starting structures and spins come from semilocal functionals, and a hybrid too can misplace such a shell."], "on DD-RSH-CAM": ["Our DFT code then relaxed the perfect cell and six of the defect's structures in DD-RSH-CAM, on the same lattice but without dispersion forces. The perfect cell's atoms hardly moved. The valence-band top is the perfect cell's highest level, moved by DD-RSH-CAM's step from its k-point to the true top, and the gap of 1.5 eV is DD-RSH-CAM's by our DFT code. DD-RSH-CAM's share of exact exchange falls from 100% at short range to 10% at long range, which is the inverse of the crystal's electronic permittivity, and is half way between at 0.4 Å.", "At each structure's end our DFT code searched for a lower electronic state, with the net spin free. The atoms were held in that search, so it can miss a state that is lower only once they have moved. For the states that count it found none more than 0.03 eV lower.", "With r²SCAN+rVV10, VASP also relaxed the states that are stable or nearly so in a larger supercell, of 128 atoms whose images lie 16.6 Å apart, and corrected them likewise. That changed their energies by 0.00 eV at +1, +0.02 eV at 0 and +0.02 eV at −1. In that cell they and the perfect crystal were last relaxed with four k-points in place of one, which by itself changed their energies by up to 0.02 eV, except that a state with a trapped or a widely spread carrier kept one, and takes that change from a state without it. DD-RSH-CAM wasn't run in that cell, and its energies at those charges are given the same changes. Any other charge takes the change of the nearest one that was repeated without a trapped carrier. Where its own electron is spread and not trapped, that state takes the change of the one without it.", "As the Fermi level rises through the gap, the defect's charge goes from +1 to 0. (+1/0) lies 0.44 eV above the valence-band top and 1.01 eV below the conduction-band bottom. No negative state was found to be stable in the gap (though the crossing (0/−1) lies only 0.03 eV inside the conduction band).", "Counting from the valence-band top, the study from r²SCAN+rVV10's energies, in HSE06's gap of 1.4 eV, has (+1/0) at 0.88 eV. That puts (+1/0) 0.54 eV below HSE06's conduction-band bottom.", "At a charge of +1, it has 4 P at 2.40 Å, where In had 4 P at 2.55 Å. At a charge of 0, with one unpaired electron and 92% of the atoms' spin on one Ti, it has 4 P at 2.47 Å, where In had 4 P at 2.55 Å.", "In DD-RSH-CAM some of the charge is in a band at a charge of −2, so that state is left out.", "The defect's own relaxation in DD-RSH-CAM gained 0.01 eV at +1, 0.02 eV at 0, 0.04 eV at −1 and 0.05 eV at −3.", "At a charge of +1 the defect can capture an electron from the conduction-band bottom, which frees 1.01 eV. The atoms then move, by 1.3 amu^½ Å in mass-weighted distance, and give 0.22 eV to phonons, so the emission peaks at 0.79 eV. Of that relaxation, 0.04 eV is the correction for the cell's size, mostly for the ions' polarisation beyond it. The motion and its forces are only those within the cell. By the forces that set off that motion, the phonons' mean energy is 39 meV, and so the Huang–Rhys factor is 5.7. That makes the band 0.22 eV wide at half its height in the cold, and 0.27 eV at 300 K. The two states' parabolas cross 0.69 eV up, which is the classical barrier to capture without light. Any error in DD-RSH-CAM's gap passes into these energies. Stiff modes rule the phonons' mean energy, so the Huang–Rhys factor is a lower bound. This isn't the light of a transition within Ti's own d or f shells, which wasn't calculated. This hybrid's light, as it's calculated here, wasn't checked against measurement.", "Where Ti has a partly filled d or f shell, its levels are less sure, since its starting structures and spins come from semilocal functionals, and a hybrid too can misplace such a shell."]}, "run_times": ["HSE06 single point, with a search for lower states, in our DFT code, 2 runs (54 atoms): 14 to 22 s each on one H200.", "HSE06 relaxation, with a search for lower states, in our DFT code, 7 runs (54 atoms): 12 to 31 s each on one H200.", "HSE06 band edges of the host in our DFT code (2 atoms): 4 s on 16 vCPUs (AMD EPYC).", "DD-RSH-CAM single point, with a search for lower states, in our DFT code, 2 runs (54 atoms): 26 to 38 s each on one H200.", "DD-RSH-CAM relaxation, with a search for lower states, in our DFT code, 7 runs (54 atoms): 10 to 54 s each on one H200.", "DD-RSH-CAM band edges of the host in our DFT code (2 atoms): 5 s on 16 vCPUs (AMD EPYC).", "HSE06 single point of a reference in our DFT code, 2 runs (1 to 2 atoms): 15 to 21 s each on 8 vCPUs (AMD EPYC).", "r²SCAN+rVV10 single point, with a search for lower states, in our DFT code, 3 runs (54 atoms): 38 to 75 s each on 8 vCPUs (AMD EPYC).", "r²SCAN+rVV10 single point of a reference in our DFT code, 2 runs (1 to 2 atoms): 3 to 5 s each on 8 vCPUs (AMD EPYC).", "G₀W₀ of the host in our DFT code (2 atoms): 5 s on 16 vCPUs (AMD EPYC).", "G₀W₀ of a doped supercell in our DFT code (54 atoms): 50 s on 16 vCPUs (AMD EPYC)."]}